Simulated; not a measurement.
{"formula": "Na2NiRhO4", "space_group": "P2/m", "property": "electric field gradients and quadrupole couplings", "method": {"name": "r²SCAN+U (U = 2.4 eV on Ni)", "program": "our DFT code", "known_error": "In our tests on 74 crystals, none a known magnet or with a U, 83 quadrupole couplings lay typically 10% from the measured ones, but small ones can be far off, and in four salts with nearly degenerate d orbitals Fe's Mössbauer splittings were mostly 1.6 to 3 times too large."}, "notes": ["The gradients are for atoms at rest. Vzz is the tensor's principal value of largest size. A coupling is the size of eQVzz/h, for the isotope's tabulated quadrupole moment Q (Stone, IAEA, INDC(NDS)-0833, 2021). A site's number counts its element's sites in the structure's order.", "The gradient at Ni is less sure than the known error says. In our repeats of gradients over 0.3 × 10²¹ V/m² that passed our other checks, our DFT code's and VASP's sizes differed by over a quarter at 17 of 48 sites of Ni and 12 of 44 of Ir, against 4% of all others.", "The gradients are those of the magnetic state, whose order, uneven filling of the orbitals or slight distortion can give a site a gradient or an asymmetry that the structure's symmetry forbids. Where it makes a site's atoms differ, the largest is given. An NQR line leaves out the hyperfine field of that order, which would split it.", "The remaining notes are on the crystal's structure and ground state.", "r²SCAN+U can choose the wrong magnetic order, or give one to a crystal that really has none."], "caution": "Some of these results are doubtful; see the notes after them.", "values": {"sites": {"Na1": {"Vzz_1e21_V_per_m2": -0.72, "asymmetry": 0.56, "Vzz_axis": "at 45° to its shortest bond (to O)", "isotope": "23Na", "quadrupole_coupling_size_MHz": 1.81, "highest_NQR_line_MHz": 0.952}, "Na2": {"Vzz_1e21_V_per_m2": -1.07, "asymmetry": 0.27, "Vzz_axis": "at 37° to its shortest bond (to O)", "isotope": "23Na", "quadrupole_coupling_size_MHz": 2.7, "highest_NQR_line_MHz": 1.37}, "Ni": {"Vzz_1e21_V_per_m2": 0.94, "asymmetry": 0.61, "isotope": "61Ni", "quadrupole_coupling_size_MHz": 3.66, "highest_NQR_line_MHz": 1.94}, "Rh": {"Vzz_1e21_V_per_m2": -6.22, "asymmetry": 0.51}, "O1": {"Vzz_1e21_V_per_m2": 3.95, "asymmetry": 0.44, "isotope": "17O", "quadrupole_coupling_size_MHz": 2.44, "highest_NQR_line_MHz": 0.708}, "O2": {"Vzz_1e21_V_per_m2": -6.05, "asymmetry": 0.58, "isotope": "17O", "quadrupole_coupling_size_MHz": 3.75, "highest_NQR_line_MHz": 1.06}}}, "structure": {"cell": {"a": 5.29, "b": 3.05, "c": 5.491, "beta": 109.19}, "sites": [["Na", "1a", 0, 0, 0], ["Na", "1e", 0.5, 0.5, 0], ["Ni", "1f", 0, 0.5, 0.5], ["Rh", "1g", 0.5, 0, 0.5], ["O", "2m", 0.2397, 0, 0.6942], ["O", "2n", 0.2733, 0.5, 0.2924]], "relaxed_in": "r²SCAN+U (U = 2.4 eV on Ni)", "starting_structure": "a calculated one from the Alexandria database"}, "ground_state": {"method": "r²SCAN+U", "program": "our DFT code", "energy_above_hull_meV_per_atom": 0, "magnetic_order": "ferrimagnetic"}, "notes_on_the_results": {"notes": ["At Ni, Rh, O1 and O2, a coarser mesh of k-points may change the gradient by up to a quarter, or by 0.04 × 10²¹ V/m² where it is small.", "The remaining notes are on the crystal's structure and ground state.", "The electrons with a U may settle in several states, and this is the lowest that a search found in this cell.", "The crystal comes out as a metal with its U, which suits insulators: a U favours moments, and an order of charges or orbitals that would open a gap can be missed.", "The ground state leaves out spin–orbit coupling, which is strong on Rh, and can change or remove the moments, and with them the order and any gap."]}, "run_times": {"this_property": ["Our DFT code, r²SCAN+U single point with electric field gradients, 2 runs (8 atoms, spin-polarised): 42 s (2,112 k-points) and 71 s (4,620 k-points) on 16 vCPUs (AMD EPYC)."]}}